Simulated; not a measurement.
{"formula": "Mg2PdIn2", "space_group": "I4_1/amd", "property": "relaxed structure and formation energy", "method": {"name": "r²SCAN", "program": "dft", "known_error": "On alloys and other crystals with few anions or none in our tests, it missed measured formation enthalpies by 0.05 eV per atom and volumes by 1.5% on average. Its competing phases and elements may have used any of our builds. Put on one zero, their energies agreed within 0.13 meV per atom in nine of ten, but about one magnetic run in fifty ended in another state."}, "notes": ["A learned potential took the relaxation's first steps, and DFT finished it. No distortion of lower symmetry was looked for, except any that an order of spins or orbitals brings, so the crystal may be unstable against one.", "The hull is built from a list of measured and predicted phases of these elements, in the same method. Most of those were relaxed by a learned potential and then loosely by DFT, which in a few left the potential's cell as it was.", "In our tests the cohesive energies of 22 transition metals missed by 0.4 eV per atom on average, and a compound carries its elements' errors in proportion.", "The states at the Fermi level are averaged over about 0.1 eV.", "The formation energy is relative to hcp Mg, fcc Pd (ferromagnetic in r²SCAN, unlike the real metal; the moments lower that metal by about 10 meV per Pd atom) and tetragonal In."], "structure": {"origin_choice": 2, "cell": {"a": 4.486, "c": 21.594}, "sites": [["Mg", "8e", 0, 0.25, 0.1956], ["Pd", "4a", 0, 0.75, 0.125], ["In", "8e", 0, 0.25, 0.0517]], "relaxed_in": "r²SCAN", "before_relaxation": {"source": "a calculated one from the Alexandria database", "space_group": "I4_1/amd", "origin_choice": 2, "cell": {"a": 4.487, "c": 22.214}, "sites": [["Mg", "8e", 0, 0.25, 0.1963], ["Pd", "4a", 0, 0.75, 0.125], ["In", "8e", 0, 0.25, 0.0528]]}}, "values": {"formation_energy_eV_per_atom": -0.336, "energy_above_hull_meV_per_atom": 59, "cohesive_energy_eV_per_atom": 2.8, "band_gap_eV": 0.0, "states_at_fermi_level_per_eV_per_atom": 0.38, "unenhanced_sommerfeld_coefficient_mJ_per_K2_per_mol_of_atoms": 0.9, "density_g_per_cm3": 5.88, "volume_Å3_per_atom": 21.72, "magnetic_order": "none", "dimensions_of_bonding": 3, "is_polar": false, "nearest_neighbours_Å": {"Mg–Pd": 2.71, "Pd–In": 2.74}, "neighbours": {"Mg": "2 Pd at 2.71 Å (112° apart), 7 In (1 at 3.11, 4 at 3.17 and 2 at 3.21 Å) and 2 Mg at 3.25 Å", "Pd": "4 Mg at 2.71 Å and 4 In at 2.74 Å", "In": "2 Pd at 2.74 Å (110° apart), 7 Mg (1 at 3.11, 4 at 3.17 and 2 at 3.21 Å) and 2 In at 3.17 Å"}, "lowest_mixture_of_other_formulas": [{"formula": "Mg5Pd2In4", "space_group": "Pbam", "share_of_atoms": 0.868, "formation_energy_eV_per_atom": -0.38, "structure_is_from": "Alexandria"}, {"formula": "Pd3In7", "space_group": "Im-3m", "share_of_atoms": 0.105, "formation_energy_eV_per_atom": -0.458, "structure_is_from": "the Materials Project"}, {"formula": "MgPd2In2", "space_group": "P-3m1", "share_of_atoms": 0.026, "formation_energy_eV_per_atom": -0.617, "structure_is_from": "Alexandria"}], "energy_above_that_mixture_meV_per_atom": 59}, "notes_on_the_results": {"notes": ["Another structure of this formula, one from Alexandria in space group I4/mmm, is level with the crystal, and its volume is about 5% smaller.", "No moments survive from a start with parallel spins."]}, "run_times": {"relaxation_and_ground_state": ["The learned potential PET-MAD, first guess at the structure, which DFT may not use (10 atoms): 13 s on 4 vCPUs (Intel Xeon).", "r²SCAN single point, 4 runs (10 atoms): from 8 s (144 k-points, light settings) to 16 s (512 k-points) on 4 vCPUs (Intel Xeon), summing to 50 s.", "r²SCAN relaxation, 2 runs (10 atoms): 9 s (243 k-points, 6 steps) and 18 s (512 k-points, 7 steps) on 16 vCPUs (Intel Xeon).", "r²SCAN single point with band energies (10 atoms, 243 k-points, bands at 127 k-points): 15 s on 16 vCPUs (Intel Xeon).", "Together these used 15 vCPU-minutes."]}}